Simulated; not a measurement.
{"formula": "KCdAs", "space_group": "P4/nmm", "property": "band gap", "method": {"name": "HSE06, without phonons or spin–orbit coupling, but for the values that name the coupling", "program": "dft"}, "notes": ["In our tests on 16 gaps under 4 eV, HSE06 with the coupling was 0.2 eV narrower than measured on average, and it can be 1 eV narrower in an ionic crystal."], "values": {"band_gap_eV": 0.89, "gap_type": "indirect, but nearly direct", "valence_top_at": "Z", "conduction_bottom_at": "Γ", "least_direct_gap_eV": 0.9, "least_direct_gap_at": "Γ", "band_gap_with_spin_orbit_eV": 0.81}, "structure": {"origin_choice": 2, "cell": {"a": 4.538, "c": 7.852}, "sites": [["K", "2c", 0.25, 0.25, 0.3506], ["Cd", "2a", 0.75, 0.25, 0], ["As", "2c", 0.25, 0.25, 0.7919]], "relaxed_in": "r²SCAN+rVV10", "starting_structure": "a calculated one from the Materials Project"}, "ground_state": {"method": "r²SCAN+rVV10", "program": "dft", "energy_above_hull_meV_per_atom": 0, "band_gap_eV": 0.65, "magnetic_order": "none"}, "notes_on_the_results": {"notes": ["The gap with spin–orbit coupling is HSE06's, less the 0.08 eV that the coupling takes from the gap in r²SCAN on this structure."], "on_the_method": {"known_error": "In our tests on 27 semiconductors to which it gave under 1 eV, HSE06 missed the measured gap by 0.2 eV on average."}}, "run_times": {"this_property": ["HSE06 single point with band energies (6 atoms, 108 k-points, bands at 1 k-point): 22 s on 16 vCPUs (AMD EPYC).", "r²SCAN single point, 2 runs (6 atoms): 6 s (75 k-points) and 6 s (216 k-points) on 4 vCPUs (AMD EPYC).", "r²SCAN single point with band energies, 4 runs (6 atoms, 128 k-points): from 4 s (bands at 6 k-points) to 7 s (bands at 4 k-points) on 4 vCPUs (AMD EPYC), summing to 23 s.", "r²SCAN+SOC single point with band energies (6 atoms, 100 k-points, with a search for the band edges over many further k-points): 7 s on 16 vCPUs (AMD EPYC).", "Together these used 10 vCPU-minutes.", "Of these, the runs added for a study of the band edges with spin–orbit coupling (methods run: r²SCAN, r²SCAN+SOC) used 4.2 vCPU-minutes.", "A calculation may also rest on runs that weren't added for it."]}}